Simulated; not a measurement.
{"formula": "Cu2TiF8", "space_group": "C2/m", "property": "magnetic ground state among collinear orders", "method": {"name": "r²SCAN+U+rVV10 (U = 3 eV on Cu and 1.4 eV on Ti)", "program": "dft", "known_error": "It can choose the wrong order, or give one to a crystal that really has none, and on three antiferromagnets of divalent Cu in our tests, r²SCAN with a U made the strongest coupling 1.3 to 1.9 times the measured one. Its competing phases and elements may have used any of our builds. Put on one zero, their energies agreed within 0.13 meV per atom in nine of ten, but about one magnetic run in fifty ended in another state."}, "notes": ["The moments are spins alone, and a site's is that within a sphere whose radius is about 0.4 of its atom's shortest bond.", "A label such as F2 counts that element's sites, in the structure's order.", "In our tests on five chlorides and bromides, the gap in r²SCAN with a U was up to 1.5 eV too narrow. We have tested no fluoride, whose gap may be several eV too narrow."], "caution": "Some of these results are doubtful; see the notes after them.", "values": {"magnetic_order": "antiferromagnetic", "kind_of_order_is_decided_in_this_method": true, "net_moment_μB_per_formula_unit": 0.0, "site_moments_μB": {"Cu": [0.79, -0.79], "F2": [0.13, -0.13]}, "list_of_orders": [{"order": "the ground state's order (spins opposed in none of the Cu–Cu pairs at 2.88 Å, none at 3.69 Å and all at 4.68 Å)", "energy_meV_per_magnetic_atom": -1.3}, {"order": "spins opposed in none of the Cu–Cu pairs at 2.88 Å, all at 3.69 Å and all at 4.68 Å", "energy_meV_per_magnetic_atom": -1.2}, {"order": "spins opposed in none of the Cu–Cu pairs at 2.88 Å, half at 3.69 Å and all at 4.68 Å", "energy_meV_per_magnetic_atom": -0.6}, {"order": "spins opposed in none of the Cu–Cu pairs at 2.88 Å, half at 3.69 Å and none at 4.68 Å", "energy_meV_per_magnetic_atom": -0.6}, {"order": "parallel spins", "energy_meV_per_magnetic_atom": 0}, {"order": "spins opposed in all of the Cu–Cu pairs at 2.88 Å, all at 3.69 Å and all at 4.68 Å", "energy_meV_per_magnetic_atom": 2.3}]}, "structure": {"cell": {"a": 7.968, "b": 7.014, "c": 4.76, "beta": 103.31}, "sites": [["Cu", "4i", 0.3247, 0, 0.5327], ["Ti", "2a", 0, 0, 0], ["F", "4i", 0.1693, 0, 0.7836], ["F", "4i", 0.441, 0, 0.2384], ["F", "8j", 0.1295, 0.1781, 0.255]], "relaxed_in": "r²SCAN+U+rVV10 (U = 3 eV on Cu and 1.4 eV on Ti)", "starting_structure": "a calculated one from the Alexandria database"}, "ground_state": {"method": "r²SCAN+U+rVV10", "program": "dft", "energy_above_hull_meV_per_atom": 85}, "notes_on_the_results": {"notes": ["By their coarse meshes of k-points, the list's energies can be several meV off.", "Spins are parallel out to 3.69 Å, and opposed in all of the Cu–Cu pairs at 4.68 Å and in all at 4.76 Å. The spins form alternating (001) layers, 4.6 Å apart.", "This is the lowest state found from 18 collinear starts. The list's distances and energies, per Cu, are from rougher runs with fewer k-points, on the structure relaxed from parallel spins. With the full k-points, and relaxed only where that promised a gain, this state lies 1.3 meV per Cu below parallel spins. Relaxing this order promised next to no gain, so its structure is the one to which the parallel start relaxed. The list leaves out further states, from +0.1 up.", "The electrons with a U may settle in several states, and this is the lowest that a search found in this cell."]}}